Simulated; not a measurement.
{"formula": "K2PuCl4F2", "space_group": "C2/m", "property": "magnetic ground state among collinear orders", "method": {"name": "r²SCAN+rVV10", "program": "dft", "known_error": "On compounds of Ce, Yb and the actinides in our tests, it told rightly whether a magnet has a net moment or is an antiferromagnet in 29 of 41, and gave moments to 30 of 43 that have no magnetic order."}, "notes": ["The moments are spins alone, and a site's is that within a sphere whose radius is about 0.4 of its atom's shortest bond.", "The values with spin–orbit coupling rest on a further run, with no atom moved and the spins started along c. All the others leave it out. A small change in an actinide's spin doesn't show that the coupling matters little.", "A partly filled 5f shell has several states in r²SCAN, and a calculation can end in one that is up to 0.1 eV per atom above the lowest, with another gap and another ranking of the magnetic orders.", "The moments on plutonium are the spins alone, without the orbital moment, which opposes the spin and is usually as large or larger. The real moments on plutonium, and their order, may be quite different, or they may vanish.", "r²SCAN puts the filled 5f levels of plutonium too high and the empty ones too low, so the real gap may be much wider than r²SCAN's, as it was by 1.5 to 2 eV in our tests of three dioxides.", "With spin–orbit coupling a gap in r²SCAN+rVV10 is usually too narrow, so it needn't be nearer the real one than the gap without."], "caution": "Some of these results are doubtful; see the notes after them.", "values": {"magnetic_order": "ferromagnetic", "kind_of_order_is_decided_in_this_method": false, "net_moment_μB_per_formula_unit": 4.0, "magnetisation_T": 0.21, "site_moments_μB": {"Pu": 3.46}, "with_spin_orbit": {"sizes_of_spin_moments_μB": {"Pu": 3.26}, "net_spin_moment_μB_per_formula_unit": 3.84}, "without_it_on_the_same_k_points": {"sizes_of_spin_moments_μB": {"Pu": 3.46}, "net_spin_moment_μB_per_formula_unit": 4.0}, "list_of_orders": [{"order": "spins opposed in all of the Pu–Pu pairs at 5.37 Å and none at 6.68 Å", "energy_meV_per_magnetic_atom": -0.1}, {"order": "parallel spins", "energy_meV_per_magnetic_atom": 0}, {"order": "spins opposed in none of the Pu–Pu pairs at 5.37 Å and all at 6.68 Å", "energy_meV_per_magnetic_atom": 0.1}, {"order": "spins opposed in all of the Pu–Pu pairs at 5.37 Å and half at 6.68 Å", "energy_meV_per_magnetic_atom": 0.1}]}, "structure": {"cell": {"a": 11.101, "b": 7.446, "c": 5.37, "beta": 99.5}, "sites": [["K", "4i", 0.3349, 0, 0.6831], ["Pu", "2a", 0, 0, 0], ["Cl", "8j", 0.1069, 0.2627, 0.7918], ["F", "4i", 0.1459, 0, 0.2997]], "relaxed_in": "r²SCAN+rVV10", "starting_structure": "a calculated one, made by putting other elements into a structure from the Materials Project or the Crystallography Open Database and relaxing it with the learned potential PET-OMat"}, "ground_state": {"method": "r²SCAN+rVV10", "program": "dft", "energy_above_hull_meV_per_atom": 40}, "notes_on_the_results": {"notes": ["By their coarse meshes of k-points, the list's energies can be several meV off.", "The lowest orders that were compared lie within 1 meV per magnetic atom of each other, so in this method the crystal would order only below about 10 K, if at all, unless other pairs of spins couple more strongly.", "The magnetic order is undecided, since the lowest states are too close to rank with confidence. One of them has opposed spins and no net moment, and the values are for another.", "This is the lowest state found from six collinear starts. The list's distances and energies, per Pu, are from rougher runs with fewer k-points, on the structure relaxed from parallel spins. With the full k-points, and relaxed only where that promised a gain, the best other state lies within 0.1 meV per Pu of it. In the rougher runs, an opposed order at +0.1 meV per Pu has a gap in r²SCAN+rVV10 that is 0.07 eV wider than parallel spins'. The list leaves out further states, from +0.1 up."]}}